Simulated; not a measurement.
{"formula": "ZrCoBN", "space_group": "P4/nmm", "property": "plasma frequency and Fermi velocity", "method": {"name": "r²SCAN", "program": "The DFT code and BoltzTraP2 26.3.1", "known_error": "In our tests on 28 metals, its plasma frequencies missed the measured ones by 13% in the median and were mostly too high, most of all in the magnets Fe and FeSn, at 1.7 and 2.6 times the measured."}, "notes": ["BoltzTraP2 interpolated the bands from 234 irreducible k-points. The sums over the Fermi surface are at 300 K, without spin–orbit coupling. The plasma frequency is Drude's, unscreened. All electrons are taken to have one mean free path λ, which isn't calculated. Correlations that make electrons heavier are left out.", "The remaining notes are on the crystal's structure and ground state.", "r²SCAN puts the magnetic metals Cr, Fe and Co too low in energy beside many of their compounds, so this crystal's energy above the hull may be too high."], "values": {"plasma_frequency_eV": 4.3, "rms_fermi_velocity_1e5_m_per_s": 3.48, "resistivity_times_mean_free_path_1e-16_ohm_m2": 10.2, "lowest_plasma_frequency_eV": 4.25, "highest_plasma_frequency_eV": 4.32, "resistivity_times_mean_free_path_along_best_axis_1e-16_ohm_m2": 9.97, "resistivity_times_mean_free_path_along_worst_axis_1e-16_ohm_m2": 10.4}, "structure": {"origin_choice": 2, "cell": {"a": 3.355, "c": 7.178}, "sites": [["Zr", "2c", 0.25, 0.25, 0.32], ["Co", "2a", 0.75, 0.25, 0], ["B", "2c", 0.25, 0.25, 0.843], ["N", "2c", 0.25, 0.25, 0.6319]], "relaxed_in": "r²SCAN", "starting_structure": "a calculated one from the Alexandria database"}, "ground_state": {"method": "r²SCAN", "program": "dft", "energy_above_hull_meV_per_atom": 78, "magnetic_order": "none"}, "notes_on_the_results": {"notes": ["The plasma frequency is 4.32 eV in the ab plane and 4.25 along c, with a root mean square of 4.30. On their own k-mesh, these sums have 0.59 states per eV and atom at the Fermi level.", "The resistivity times λ is 10.4 × 10⁻¹⁶ Ω m² in the ab plane and 9.97 along c, with a harmonic mean of 10.2."]}, "run_times": {"this_property": ["r²SCAN single point with band energies, 2 runs (8 atoms, 576 k-points): 11 s (bands at 105 k-points) and 14 s (bands at 234 k-points) on 4 vCPUs (AMD EPYC).", "r²SCAN single point with band energies (8 atoms, 576 k-points, bands at 320 k-points): 13 s on 16 vCPUs (Intel Xeon).", "BoltzTraP2, band interpolation and Boltzmann transport, 2 runs (8 atoms, 4 bands): 3 s (105 irreducible k-points) and 4 s (234 irreducible k-points) on 4 vCPUs (Intel Xeon).", "Together these used 5.6 vCPU-minutes."]}}